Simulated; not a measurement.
{"formula": "SrV2O6", "space_group": "C2/c", "property": "dielectric response", "method": {"name": "r²SCAN perturbation theory, at 0 K", "program": "dft", "known_error": "In our tests against measurements, in r²SCAN, electronic permittivities under 5, in transition metals' compounds, were typically 10% off (4 crystals), and static ones under 20 were 4% off (85, mostly measured at room temperature)."}, "notes": ["The indices and the reflectance, at normal incidence, hold well below the gap and above the vibrations, and the polarisability is by Clausius and Mossotti's relation. A single permittivity is a mean over directions, and the single index and the reflectance follow from the mean electronic permittivity. The principal indices are listed lowest first, and the birefringence is their spread.", "Tensors have x along a and y in the plane of a and b, and a Born tensor is that of the atom at its site's listed position, with a row for each direction of the field. An element's sites are numbered in the structure's order.", "The listed frequencies are harmonic, at Γ and transverse, with each degenerate set given once. Stability away from Γ wasn't calculated.", "The remaining notes are on the crystal's structure and ground state.", "In our tests on thirteen oxides of pentavalent V, the gap in r²SCAN was from 13% narrower than the measured one to 30% wider, and more often wider."], "caution": "Some of these results are doubtful; see the notes after them.", "values": {"static_permittivity": 7.12, "electronic_permittivity": 3.12, "ionic_permittivity": 4.0, "refractive_index": 1.77, "principal_refractive_indices": [1.682, 1.73, 1.882], "birefringence": 0.2, "reflectance_below_the_gap": 0.077, "electronic_polarisability_Å3_per_formula_unit": 15.7, "static_permittivity_tensor": [[6.1, 0, -0.84], [0, 6.44, 0], [-0.84, 0, 8.83]], "electronic_permittivity_tensor": [[2.89, 0, -0.2], [0, 2.99, 0], [-0.2, 0, 3.48]], "born_charges_e": [{"site": "Sr", "mean": 2.83, "tensor": [[3.16, 0, 0.39], [0, 2.99, 0], [0.33, 0, 2.34]]}, {"site": "V", "mean": 3.98, "tensor": [[3.25, 0.65, -0.73], [-0.04, 3.45, 0.03], [-0.71, -0.01, 5.25]]}, {"site": "O1", "mean": -1.6, "tensor": [[-2.5, -0.36, -0.71], [-0.28, -0.92, 0.15], [-0.61, 0.07, -1.4]]}, {"site": "O2", "mean": -2.23, "tensor": [[-1.22, 0.66, 1.21], [0.47, -1.17, -1.37], [1.17, -2.06, -4.3]]}, {"site": "O3", "mean": -1.57, "tensor": [[-1.11, -1.1, 0.03], [-0.83, -2.86, -0.11], [-0.01, -0.28, -0.72]]}], "infrared_active_frequencies_cm-1": [63, 65, 82, 142, 154, 191, 200, 228, 235, 243, 283, 330, 338, 352, 369, 411, 506, 587, 657, 824, 885, 913, 959, 983], "permittivity_that_each_adds": [0.41, 0.13, 0.43, 0.32, 0.19, 0.09, 0.38, 0.04, 0.06, 0.11, 0.06, 0.0, 0.16, 0.0, 0.01, 0.03, 0.03, 0.0, 1.09, 0.07, 0.2, 0.1, 0.08, 0.01], "other_optical_frequencies_cm-1": [22, 59, 74, 83, 90, 118, 118, 167, 194, 204, 231, 245, 246, 284, 309, 356, 359, 378, 386, 532, 588, 661, 832, 918, 919, 956, 986], "highest_polar_longitudinal_frequency_cm-1": 1034}, "structure": {"cell": {"a": 10.845, "b": 10.483, "c": 5.916, "beta": 109.01}, "sites": [["Sr", "4e", 0, 0.1231, 0.25], ["V", "8f", 0.2013, 0.4263, 0.2308], ["O", "8f", 0.1366, 0.0597, 0.6651], ["O", "8f", 0.1408, 0.4942, 0.45], ["O", "8f", 0.1598, 0.2757, 0.2019]], "relaxed_in": "r²SCAN", "starting_structure": "a calculated one from the Alexandria database"}, "ground_state": {"method": "r²SCAN", "program": "dft", "energy_above_hull_meV_per_atom": 22, "magnetic_order": "none"}, "notes_on_the_results": {"notes": ["Of the 4.00 that the ions add to the mean permittivity, 1.09 comes from the vibration at 657 cm⁻¹ (kinetic energy 79% O and 21% V), 0.43 from that at 82 cm⁻¹ (62% O, 26% Sr and 12% V) and 0.41 from that at 63 cm⁻¹ (55% O, 26% Sr and 19% V). The polar vibrations' mean frequency, weighted by what each adds and taken over inverse squares, is 128 cm⁻¹.", "The lowest optical vibration's kinetic energy is 48% V and 46% O, and the highest one's 80% O and 20% V.", "The lowest vibration at Γ, at 22 cm⁻¹, is too near zero to tell whether the crystal would distort.", "The structure's symmetry forbids piezoelectricity.", "The remaining notes are on the crystal's structure and ground state.", "The crystal lies 22 meV per atom above another structure of this formula, a measured one (COD 1540209) in space group Pnma."]}, "run_times": {"this_property": ["r²SCAN DFPT Γ-point phonons, permittivity and Born charges with their ground state (18 atoms, 36 k-points, further k-points of its own for the field's response): 37 s on 16 vCPUs (AMD EPYC)."]}}